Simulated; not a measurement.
{"material": "amorphous SiO₂/largely crystalline HfO₂ with an oxide layer of 50% Al and 50% Zr", "family": "dipole layers between amorphous silica and largely crystalline hafnia", "design": {"dopant": "Al", "codopant": "Zr", "share": 50}, "added_cations_1e14_per_cm2": {"Al": 3.63, "Zr": 3.63}, "method": "Learned potentials made this structure. NEP89 quenched the two films, and PET-MAD relaxed them, and then, with every mass set to 25 u, melted the middle of the stack at 5000 K, held it at 3200 K for 4.5 ps, cooled it to 1400 K in 9 ps and then to 100 K, and relaxed it. r²SCAN at 500 eV (PAW, Γ point, dipole correction) then relaxed it for up to 12 steps, towards 0.12 eV/Å. Atoms tagged 0 stayed where the potentials put them, and those tagged 2 moved as one body. The undoped stacks' and crystalline oxides' values were calculated beforehand in the DFT code, with the same PAW files. A threshold shift is the vacuum step of a blank, which is the same stack with a layer of HfO₂, less this stack's.", "check_against_measurements": "This method missed its check: for six elements, differences between mean shifts were 0.32 V off, where 0.25 was allowed and predicting no change gives 0.44. That supports a large change's direction, and not its size. The other quantities are unchecked. Measured with Al alone, in other stacks: +40 mV for each 10¹⁴/cm² (Suarez-Segovia et al., IEEE Electron Device Letters), and +0.12 V for 0.56 nm of its oxide (Zheng et al., IEEE Transactions on Electron Devices, 2022). No measured shift was compared for Zr.", "limits": "There is no silicon channel, gate metal or fixed charge, and the layer was put at the interface by hand. The potentials have no explicit long-range electrostatics. PET-MAD's energies favour large dipoles more than r²SCAN's do, so it probably exaggerates differences between layers. The slab's free faces can set its gap. The melt's height is fixed by an assumed volume for each oxide, which the added thickness mostly repeats.", "note": "This is one small glass. Its step scatters from glass to glass by 0.6 to 1.2 V, depending on the layer, so only the mean of many is a prediction. A state's shares are as the DFT code divides it among the atoms, and another division would give other shares.", "zero_of_the_shifts": "The blank only adds HfO₂ to HfO₂, which should shift nothing, yet its vacuum step lies 0.26 ± 0.05 V from that of the stack with no layer, for an unknown cause. So the zero of these shifts is unsure by about that much, and those from the blank were mostly more negative than the measured ones.", "threshold_shift_of_all_cells_V": {"mean": 0.092, "standard_error": 0.076, "cells": 128, "mean_from_the_stack_with_no_layer": 0.357}, "r2SCAN": {"vacuum_step_hafnia_less_silica_eV": -2.395, "slab_gap_eV": 3.969, "highest_filled_state_shares": {"O": 0.95, "Si": 0.01, "Hf": 0.01, "Zr": 0.02, "Al": 0.01}, "lowest_empty_state_shares": {"O": 0.4, "Si": 0.0, "Hf": 0.59, "Zr": 0.0, "Al": 0.0}, "threshold_shift_V": 1.1, "largest_force_left_eV_per_angstrom": 2.287, "dopants": {"Al": {"effective_coordination_number": 3.95, "oxygen_bond_angstrom": 1.768, "share_of_its_oxygens_on_Si": 0.5, "share_of_its_oxygens_on_Hf": 0.44}, "Zr": {"effective_coordination_number": 4.13, "oxygen_bond_angstrom": 2.013, "share_of_its_oxygens_on_Si": 0.38, "share_of_its_oxygens_on_Hf": 0.31}}, "Si_O_Si_bridges": 41, "oxygens_on_one_Si": 14, "O_O_bonds": 0}, "structure_from_the_learned_potentials": {"cell_angstrom": [10.5, 10.5, 29.0], "elements": "O O Si O O O O Si O O O Si O O O Si O Si Si O O O O O O O Si O Si Si O O O Si O O Si O Si O Si O O O O Si O O Si O Si O O O O Si O O Si O O Si Si O O Si Si O Si Si O O O O Hf O O O O O O O O O Hf Hf O Hf Hf O O Hf O Hf O O O Hf O Hf Hf O O O O O O Hf Hf O O O Hf Hf O O Hf O Hf O O Hf O O O Hf O O O O Hf Hf O Hf O O O Hf O O O O Hf Hf Zr O Al Al O O O O Al O O Zr Zr O Zr O O O O O O Al", "tags": "1000100110000110010010110010011010101111100110011111001110000100111100112212111222122212111221121121212122212211121212112222122111122211211121211111111111111111111111", "positions_angstrom": [[6.262, 8.598, 10.041], [10.329, 9.98, 5.574], [3.38, 1.358, 6.277], [6.757, 5.049, 8.471], [0.826, 9.101, 9.91], [6.169, 8.656, 5.774], [4.841, 9.188, 7.956], [0.47, 7.82, 13.067], [6.276, 1.802, 12.993], [3.032, 5.545, 5.349], [8.821, 7.913, 5.65], [7.364, 7.682, 6.318], [7.902, 3.769, 6.502], [10.186, 6.674, 12.193], [3.51, 8.781, 10.221], [0.332, 0.782, 6.393], [10.494, 8.426, 7.683], [3.881, 2.254, 9.415], [10.331, 9.633, 8.772], [9.469, 2.91, 8.498], [9.152, 4.689, 10.695], [4.723, 3.605, 9.098], [4.726, 6.578, 9.17], [8.775, 9.654, 9.3], [10.488, 4.592, 6.794], [1.016, 7.548, 5.384], [10.085, 3.672, 9.815], [3.54, 8.05, 6.012], [9.413, 3.357, 6.938], [6.086, 5.628, 12.433], [4.033, 3.123, 12.671], [0.295, 0.471, 7.996], [0.042, 2.391, 10.692], [10.304, 8.426, 6.052], [3.579, 8.872, 15.937], [1.853, 0.997, 5.957], [2.084, 9.237, 10.917], [0.849, 7.133, 14.513], [4.79, 1.728, 12.299], [4.054, 0.523, 13.177], [1.482, 1.865, 11.266], [9.912, 2.078, 6.07], [6.963, 6.157, 6.014], [5.874, 4.974, 10.966], [0.801, 4.634, 9.261], [3.625, 4.202, 6.115], [1.872, 6.428, 7.515], [1.321, 2.246, 12.831], [7.761, 8.363, 9.403], [1.801, 8.292, 12.211], [5.433, 5.068, 9.428], [1.977, 0.318, 11.26], [3.558, 1.579, 7.884], [3.666, 2.724, 5.426], [4.741, 1.49, 10.646], [4.797, 8.256, 9.346], [4.696, 6.271, 12.949], [4.324, 0.111, 5.81], [2.386, 6.914, 6.031], [5.187, 4.408, 6.483], [7.48, 7.823, 7.917], [8.9, 6.17, 11.361], [4.714, 9.126, 6.355], [2.556, 3.998, 7.339], [10.094, 9.131, 13.335], [6.956, 1.558, 14.486], [7.943, 7.409, 16.047], [2.49, 2.572, 10.185], [6.7, 4.818, 6.86], [1.29, 4.928, 7.751], [7.594, 6.256, 12.357], [8.571, 7.216, 10.181], [6.454, 5.762, 23.586], [1.204, 8.516, 21.826], [3.285, 3.146, 17.508], [1.196, 5.788, 21.634], [2.83, 1.232, 16.237], [3.969, 3.507, 15.711], [4.992, 2.024, 17.853], [4.708, 8.518, 21.814], [4.707, 0.543, 21.629], [6.455, 0.512, 23.582], [8.158, 9.798, 18.132], [2.952, 5.764, 23.58], [9.957, 9.636, 22.123], [8.203, 1.799, 23.219], [9.933, 7.164, 19.598], [8.203, 7.048, 23.216], [1.209, 0.901, 19.568], [10.438, 4.072, 16.195], [4.574, 7.328, 17.855], [4.704, 1.801, 23.213], [4.703, 3.267, 21.824], [4.716, 0.83, 19.511], [6.478, 4.632, 19.983], [9.954, 8.201, 23.651], [1.18, 7.43, 17.698], [8.246, 0.789, 19.536], [6.452, 8.203, 23.638], [4.619, 5.908, 19.508], [4.704, 7.053, 23.208], [6.453, 7.143, 19.624], [6.452, 2.953, 23.647], [6.506, 1.927, 19.836], [1.2, 3.264, 21.823], [9.951, 5.759, 23.586], [8.21, 8.513, 21.826], [9.915, 8.62, 18.234], [9.95, 4.383, 22.116], [9.951, 2.951, 23.644], [2.913, 7.243, 19.669], [10.071, 4.642, 19.734], [8.195, 5.978, 19.48], [2.951, 4.384, 22.116], [10.035, 9.865, 19.896], [2.958, 8.202, 23.637], [2.927, 8.671, 18.239], [9.958, 0.51, 23.595], [9.828, 3.387, 18.067], [8.088, 6.009, 15.328], [2.952, 2.952, 23.643], [2.957, 9.635, 22.112], [8.21, 0.537, 21.638], [4.705, 5.788, 21.631], [8.112, 4.643, 17.994], [1.202, 1.799, 23.215], [2.959, 0.511, 23.58], [2.971, 1.927, 19.411], [2.835, 9.905, 19.902], [6.441, 9.894, 19.992], [6.512, 3.306, 18.34], [6.454, 4.384, 22.118], [8.201, 3.26, 21.823], [1.201, 7.05, 23.215], [9.973, 1.936, 19.749], [8.238, 2.129, 17.947], [8.202, 5.787, 21.634], [1.333, 5.938, 19.424], [2.959, 4.743, 20.056], [1.025, 2.162, 17.768], [1.2, 0.541, 21.634], [1.127, 10.029, 17.819], [6.461, 9.636, 22.113], [6.4, 8.672, 18.345], [4.086, 0.17, 15.107], [7.282, 2.912, 15.359], [7.776, 4.425, 14.557], [9.453, 10.026, 14.646], [1.789, 4.465, 14.317], [0.103, 0.821, 15.293], [9.018, 8.647, 15.823], [6.232, 4.577, 13.691], [1.187, 0.846, 16.607], [4.795, 4.53, 18.063], [3.473, 6.159, 15.531], [3.948, 4.559, 14.032], [0.239, 3.022, 14.299], [1.88, 4.843, 17.755], [1.44, 5.768, 15.804], [9.198, 3.893, 13.655], [8.21, 7.303, 17.722], [5.905, 0.665, 15.397], [8.229, 0.636, 14.239], [6.346, 7.915, 16.085], [4.705, 9.835, 18.127], [4.574, 7.409, 16.054]]}, "structure_after_r2SCAN": {"cell_angstrom": [10.5, 10.5, 29.0], "elements": "O O Si O O O O Si O O O Si O O O Si O Si Si O O O O O O O Si O Si Si O O O Si O O Si O Si O Si O O O O Si O O Si O Si O O O O Si O O Si O O Si Si O O Si Si O Si Si O O O O Hf O O O O O O O O O Hf Hf O Hf Hf O O Hf O Hf O O O Hf O Hf Hf O O O O O O Hf Hf O O O Hf Hf O O Hf O Hf O O Hf O O O Hf O O O O Hf Hf O Hf O O O Hf O O O O Hf Hf Zr O Al Al O O O O Al O O Zr Zr O Zr O O O O O O Al", "tags": "1000100110000110010010110010011010101111100110011111001110000100111100112212111222122212111221121121212122212211121212112222122111122211211121211111111111111111111111", "positions_angstrom": [[6.283, 8.515, 10.034], [10.329, 9.98, 5.574], [3.38, 1.358, 6.277], [6.757, 5.049, 8.471], [0.812, 9.052, 9.895], [6.169, 8.656, 5.774], [4.841, 9.188, 7.956], [0.568, 7.671, 12.756], [6.646, 1.585, 12.597], [3.032, 5.545, 5.349], [8.821, 7.913, 5.65], [7.364, 7.682, 6.318], [7.902, 3.769, 6.502], [10.336, 6.469, 11.938], [3.559, 8.638, 10.121], [0.332, 0.782, 6.393], [10.494, 8.426, 7.683], [3.976, 2.201, 9.345], [10.331, 9.633, 8.772], [9.469, 2.91, 8.498], [9.094, 4.614, 10.533], [4.723, 3.605, 9.098], [4.72, 6.561, 8.954], [8.769, 9.68, 9.296], [10.488, 4.592, 6.794], [1.016, 7.548, 5.384], [10.139, 3.623, 9.789], [3.54, 8.05, 6.012], [9.413, 3.357, 6.938], [6.142, 5.721, 12.441], [4.292, 2.691, 12.453], [0.295, 0.471, 7.996], [0.17, 2.381, 10.706], [10.304, 8.426, 6.052], [3.914, 8.328, 15.265], [1.853, 0.997, 5.957], [2.168, 9.154, 10.765], [0.919, 7.038, 14.217], [5.108, 1.377, 11.998], [4.553, 0.059, 12.802], [1.653, 1.765, 11.125], [9.912, 2.078, 6.07], [6.963, 6.157, 6.014], [5.548, 5.27, 11.007], [0.844, 4.605, 9.266], [3.625, 4.202, 6.115], [1.872, 6.428, 7.515], [1.61, 1.918, 12.711], [7.788, 8.365, 9.382], [1.942, 8.176, 12.043], [5.392, 5.095, 9.388], [2.196, 0.251, 10.945], [3.558, 1.579, 7.884], [3.666, 2.724, 5.426], [4.935, 1.298, 10.352], [4.849, 8.192, 9.263], [5.182, 6.667, 13.37], [4.324, 0.111, 5.81], [2.386, 6.914, 6.031], [5.187, 4.408, 6.483], [7.48, 7.823, 7.917], [8.968, 6.088, 11.193], [4.714, 9.126, 6.355], [2.556, 3.998, 7.339], [10.123, 8.976, 12.799], [7.326, 1.398, 14.081], [8.298, 7.199, 15.402], [2.629, 2.58, 10.145], [6.7, 4.818, 6.86], [1.29, 4.928, 7.751], [7.683, 6.175, 12.212], [8.638, 7.227, 10.115], [6.875, 5.326, 22.824], [1.625, 8.08, 21.063], [3.547, 2.995, 17.424], [1.617, 5.353, 20.872], [3.394, 0.52, 15.735], [3.574, 3.034, 15.369], [5.236, 1.793, 17.257], [5.129, 8.082, 21.052], [5.128, 0.107, 20.866], [6.876, 0.076, 22.819], [8.537, 9.455, 17.46], [3.373, 5.328, 22.818], [10.378, 9.2, 21.361], [8.624, 1.363, 22.456], [10.324, 6.784, 18.875], [8.624, 6.612, 22.454], [1.625, 0.425, 18.836], [10.589, 3.584, 15.518], [5.036, 6.944, 17.069], [5.125, 1.365, 22.45], [5.124, 2.831, 21.061], [5.152, 0.407, 18.748], [6.891, 4.211, 19.197], [10.375, 7.765, 22.888], [1.562, 7.097, 17.045], [8.658, 0.444, 18.789], [6.873, 7.768, 22.875], [5.096, 5.558, 18.718], [5.125, 6.617, 22.445], [6.844, 6.759, 18.922], [6.873, 2.517, 22.885], [6.943, 1.513, 18.99], [1.621, 2.828, 21.06], [10.372, 5.323, 22.824], [8.631, 8.077, 21.063], [10.305, 8.292, 17.508], [10.37, 3.947, 21.354], [10.372, 2.515, 22.881], [3.364, 6.786, 18.901], [10.398, 4.266, 19.182], [8.579, 5.59, 18.768], [3.372, 3.948, 21.354], [10.45, 9.455, 19.193], [3.378, 7.767, 22.875], [3.368, 8.214, 17.394], [10.378, 0.075, 22.832], [10.336, 3.05, 17.49], [8.463, 5.768, 14.766], [3.373, 2.516, 22.88], [3.378, 9.2, 21.35], [8.631, 0.101, 20.876], [5.126, 5.352, 20.868], [8.606, 4.29, 17.29], [1.623, 1.364, 22.452], [3.38, 0.076, 22.817], [3.364, 1.504, 18.92], [3.298, 9.449, 19.11], [6.778, 9.488, 19.254], [6.959, 2.916, 17.441], [6.875, 3.949, 21.355], [8.622, 2.824, 21.061], [1.622, 6.614, 22.452], [10.425, 1.528, 19.043], [8.734, 1.772, 17.204], [8.622, 5.352, 20.872], [1.634, 5.703, 18.769], [3.414, 4.195, 19.128], [1.564, 1.8, 17.126], [1.621, 0.105, 20.872], [1.473, 9.654, 17.12], [6.882, 9.2, 21.35], [6.767, 8.275, 17.598], [4.705, -0.393, 14.722], [7.369, 2.773, 15.04], [7.865, 4.267, 14.112], [9.755, 9.902, 14.19], [1.764, 4.289, 13.666], [0.478, 0.491, 14.793], [9.348, 8.464, 15.254], [6.204, 4.442, 13.458], [1.716, 0.484, 15.936], [5.255, 4.284, 17.211], [3.481, 5.709, 15.166], [3.806, 4.033, 13.792], [0.065, 2.56, 13.794], [1.691, 4.443, 17.23], [1.463, 5.437, 15.246], [9.11, 3.615, 13.098], [8.588, 6.987, 17.053], [6.551, 0.305, 14.958], [8.853, 0.889, 13.852], [6.741, 7.738, 15.414], [5.151, 9.511, 17.252], [4.911, 6.879, 15.041]]}, "run_times": ["melt and quench of 2 cells with the learned potential PET-MAD, 64 runs (166 atoms): 2,160 to 4,729 s each on 4 vCPUs (Intel Xeon).", "r²SCAN relaxation, 128 runs (166 atoms): 83 to 837 s each on 16 vCPUs (AMD EPYC, Intel Xeon).", "HSE06 single point, 4 runs (166 atoms): 379 to 714 s each on 16 vCPUs (AMD EPYC, Intel Xeon)."]}